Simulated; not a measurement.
{"formula": "SrAgSnTe3", "space_group": "P2_1/m", "property": "orbital make-up of the electronic states", "method": {"name": "r²SCAN+rVV10, with Löwdin's projections of the states", "program": "our DFT code", "known_error": "In our tests on 61 crystals, our DFT code and VASP agreed within 0.05 eV on a centre and 1 point on a share nine times in ten, but another choice of orbitals often changes a share by 10 to 60% of itself, and typically moves a centre by 0.1 eV, or by 0.3 for an early metal's d and 0.7 for a metal's p."}, "notes": ["Our DFT code projects the states on free atoms' orbitals, made orthogonal by Löwdin's method, and our own script averages over energy, so counts and shares are approximate.", "A shell's centre is the mean energy of the middle 80% of its filled states, over all its element's atoms, and its marks are the means around their 10% and 90% points. Its count includes its share of the bonds, so a formally empty shell has one too.", "Energies are from the Fermi level, and states are counted down to −12 eV, or −17 for Sn 5s, Sn 5p, Te 5s and Te 5p. A shell may have gaps between its marks, so its centre is a mean and needn't be a level. Weight in a distant band can pull a mark far out, and the centre too.", "Densities of states are of both spins, and are converged to about 5%, except beside narrow peaks and in dips. Those at the Fermi level are averaged over about 0.1 eV, so beside a steep edge they take in its tail.", "The rest of the states lies in shells that aren't named, such as most elements' outer s, or in no orbital, as between the atoms. Most metals' empty p shells aren't projected on, so their neighbours' counts and shares take in part of that weight.", "The empty d shell of Sr is projected on for the shares, and not for the counts.", "The d shell of Sr is wide enough to take in part of the neighbours' states, so its weight at the Fermi level can be too high.", "These states are calculated without spin–orbit coupling, which would split Sn 5p and Te 5p."], "values": {"filled_shells": {"Ag 4d": {"electrons_per_atom": 9.9, "centre_eV": -4.34, "lower_mark_eV": -5.1, "upper_mark_eV": -2.7}, "Sn 5s": {"electrons_per_atom": 1.7, "centre_eV": -6.41, "lower_mark_eV": -10.3, "upper_mark_eV": -0.7}, "Sn 5p": {"electrons_per_atom": 2.0, "centre_eV": null, "lower_mark_eV": null, "upper_mark_eV": -1.7}, "Te 5s": {"electrons_per_atom": 1.8, "centre_eV": -10.97, "lower_mark_eV": -11.6, "upper_mark_eV": -7.9}, "Te 5p": {"electrons_per_atom": 4.7, "centre_eV": -2.29, "lower_mark_eV": -4.9, "upper_mark_eV": -0.7}}, "states_at_the_fermi_level_per_eV_per_atom": 0.49, "mean_states_per_eV_per_atom_in_ranges_from_the_fermi_level": {"−1.5 to 0 eV": 0.69, "−0.3 to 0 eV": 0.49, "0 to 0.3 eV": 0.36, "0 to 1.5 eV": 0.11}, "shares_at_the_fermi_level_percent": {"Te 5p": 65, "Sn 5s": 18, "Sr 4d": 7, "Ag 4d": 4, "Sn 5p": 2, "Te 5s": 1, "the rest": 4}, "states_at_the_fermi_level_per_eV_per_atom_of_its_element": {"Ag 4d": 0.11, "Sr 4d": 0.2, "Sn 5s": 0.52, "Sn 5p": 0.045, "Te 5s": 0.009, "Te 5p": 0.64}}, "structure": {"cell": {"a": 8.966, "b": 4.455, "c": 9.561, "beta": 103.2}, "sites": [["Ag", "2e", 0.07, 0.25, 0.0778], ["Sr", "2e", 0.1774, 0.25, 0.7498], ["Sn", "2e", 0.6617, 0.25, 0.6435], ["Te", "2e", 0.1091, 0.25, 0.3816], ["Te", "2e", 0.5681, 0.25, 0.321], ["Te", "2e", 0.7422, 0.25, 0.9707]], "relaxed_in": "r²SCAN+rVV10", "starting_structure": "a calculated one from the Alexandria database"}, "ground_state": {"method": "r²SCAN+rVV10", "program": "our DFT code", "energy_above_hull_meV_per_atom": 85, "magnetic_order": "none"}, "notes_on_the_results": {"notes": ["Part of Sn 5p lies far down, among the s bands, which pull its lower mark down to −11.1 eV, and can pull its centre too, which comes out at −4.26 eV, so neither is given as a value.", "Within 1.5 eV of the Fermi level the density of states, per eV and atom and averaged over about 0.1 eV, is highest (1.02) at −1.10 eV. Within 1.5 eV of the Fermi level it is lowest (0.000) at +1.20 eV."]}, "run_times": {"this_property": ["Our DFT code, r²SCAN+rVV10 single point with density of states, 2 runs (12 atoms, 128 k-points, 840-point k-mesh for the density of states): 48 to 71 s each on 16 vCPUs (AMD EPYC).", "Of these, the runs added for the analysis of the shells (methods run: r²SCAN+rVV10) used 13 vCPU-minutes.", "Of these, the runs added for the analysis of the Fermi level (methods run: r²SCAN+rVV10) used 19 vCPU-minutes.", "A calculation may also rest on runs that weren't added for it."]}}